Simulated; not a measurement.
{"fragment": "BH3", "formula": "BH3", "face": "W(110)", "about": "Part of a network of reactions for the thermal atomic layer deposition of W on itself. The slab was cut from the crystal at rev-vdW-DF2's lattice (a = 3.172 Å), and is 6.7 Å thick, with its lowest 50% of atoms held. In rev-vdW-DF2's tests of this slab with Cl, CO and an adatom, a finer k-mesh than the energies' moved an energy of adsorption by up to 0.04 eV (2.1%), a wider cell (where the site was the same) by 0.010 eV (0.5%), and more held layers by 0.02 eV (0.8%), where the percentages are of those energies' mean size.", "method": "Plane-wave PAW DFT. rev-vdW-DF2 made the structures and vibrations, from starts that learned potentials proposed, and r²SCAN+rVV10, optB88-vdW and RPBE are single points on those structures. optB88-vdW is close kin to rev-vdW-DF2, so their agreement shows little, and RPBE has no dispersion, so it binds large fragments too weakly. A star marks what is adsorbed. Each fragment is alone in its cell on a clean face, where a film that grows is crowded and rough. Energies are electronic, with no zero-point energy unless they say so. The slab is W64, with its lowest 32 atoms held, in a cell of 1.14 nm² by 22.5 Å, with a dipole correction. Its k-mesh is 3×3 for structures and 3×3 for energies, which are extrapolated from a Gaussian smearing of 0.2 eV. Each energy had a search for lower electronic states. rev-vdW-DF2's also tested for a magnet, and the other methods have spin only where it found one. Free molecules and solids were relaxed in rev-vdW-DF2 too, in cells and meshes of their own, and each method has one cutoff for them and the slab. Atoms count as bonded within 1.22 times the sum of their covalent radii plus 0.1 Å, and hollows of different stacking aren't told apart. Wavenumbers are with the slab held still, so by the reduced mass the stretch of a bond to one of its atoms is too low, by up to about half where that atom is much the lighter.", "search": "The learned potential PET-MAD relaxed 32 starts, which were made by docking it at random sites. It then tried 16 changes to the lowest. Another learned potential relaxed 96 more starts. DFT relaxed 2 of the proposed structures.", "known_errors": ["Against 9 binding energies of H, O and small molecules on Ru, Rh and Ir, derived from measurements, the mean absolute error was 0.33 eV (29% of the mean size) in rev-vdW-DF2, 0.49 (43%) in r²SCAN+rVV10, 0.33 (29%) in optB88-vdW and 0.29 (25%) in RPBE. In rev-vdW-DF2, all of them were too strong. RPBE's error is mostly that of NH₃ and two alkanes, which it binds too weakly or not at all. In rev-vdW-DF2, 7 differences between them of over 0.2 eV (0.61 on average) were 25% off, and 100% had the right sign. So rev-vdW-DF2 missed our pass mark (0.2 eV and 25%, with differences under 50% off and 85% right in sign). Trends between faces are barely tested. No measured case had a halogen, a precursor or a large ligand, or was on Mo or a compound.", "A random 75 early fragments were searched again, about three times as hard and from another seed. In rev-vdW-DF2 that found a state over 0.1 eV lower (3% of a mean formation energy) in 6 of them, by at most 0.8 eV. The larger ones among them had had about 50 to 65 starts on PET-MAD, where later ones have 112."], "adsorption_energy_eV": {"reaction": "BH3(g) → BH3*", "rev-vdW-DF2": -3.16, "r²SCAN+rVV10": -3.47, "optB88-vdW": -2.96, "RPBE": -2.64, "range": "0.83 eV, 27% of their mean size (0.51 eV without RPBE)", "signs": "agree"}, "desorption": {"about": "Whole, by detailed balance with an ideal gas, assuming that every collision sticks with no barrier, on 15 sites a nm². It may react sooner. The adsorbate's atoms vibrate harmonically on a rigid slab, with imaginary modes and those under 50 cm⁻¹ raised to that, which understates the entropy of what is loosely bound.", "°C": [200, 300, 400], "rev-vdW-DF2_zero_point_change_on_adsorbing_eV": 0.07, "free_energy_of_adsorption_at_10_Pa_eV": {"rev-vdW-DF2": [-1.94, -1.69, -1.44], "r²SCAN+rVV10": [-2.25, -2.0, -1.75], "optB88-vdW": [-1.75, -1.49, -1.24], "RPBE": [-1.43, -1.18, -0.93]}, "log10_rate_constant_per_s": {"rev-vdW-DF2": [-16.4, -10.6, -6.5], "r²SCAN+rVV10": [-19.7, -13.3, -8.8], "optB88-vdW": [-14.3, -8.8, -5.0], "RPBE": [-10.9, -6.1, -2.7], "range": [8.8, 7.2, 6.1], "range_without_RPBE": [5.4, 4.5, 3.8]}}, "in_rev-vdW-DF2": {"bonded": "B to 3 W; H to 1 W (×3)", "bonds_to_the_slab_Å": {"B1–W(s)": [2.28, 2.31, 2.31], "H2–W(s)": [1.97], "H3–W(s)": [2.04], "H4–W(s)": [2.04]}, "own_bonds_Å": {"B1–H2": 1.29, "B1–H3": 1.27, "B1–H4": 1.27}, "bader_charge_e": -0.74, "bader_charges_e": {"B1": 0.81, "H2": -0.5, "H3": -0.53, "H4": -0.53}, "work_function_eV": {"clean": 5.02, "with_it": 4.92}, "d_band_centre_of_the_bonded_atoms_when_clean_eV": 0.0, "largest_move_of_a_slab_atom_Å": 0.08, "wavenumbers_cm-1": "352 386 496 571 701 712 937 993 1221 1865 2004 2042", "poses_and_their_eV_above_it_on_the_structures_mesh": [["B to 3 W; H to 1 W (×3)", 0.0], ["B to 4 W; H to 2 W (×2)", 0.53]], "structure_Å": "B1 0.00 0.00 1.59; H2 -1.01 0.72 1.96; H3 -0.15 -1.19 2.01; H4 1.08 0.54 2.01; W(s) 1.46 0.91 0.04; W(s) -0.37 -1.68 0.04; W(s) -1.36 0.96 0.04"}, "run_times": ["a search for a fragment's poses with the learned potential PET-MAD (68 atoms): 71 s on 16 vCPUs (AMD EPYC).", "relaxations with a learned potential, and not DFT (68 atoms): 9 s on one shared H100.", "rev-vdW-DF2 relaxation of a slab, 3 runs (64 to 68 atoms): 78 to 120 s each on 16 vCPUs (AMD EPYC, Intel Xeon).", "rev-vdW-DF2 single point on a slab, with a search for lower electronic states, 3 runs (64 to 68 atoms): 35 to 339 s each on 16 vCPUs (AMD EPYC).", "r²SCAN+rVV10 single point on a slab, with a search for lower electronic states, 2 runs (64 to 68 atoms): 196 to 400 s each on 16 vCPUs (Intel Xeon).", "optB88-vdW single point on a slab, with a search for lower electronic states, 2 runs (64 to 68 atoms): 72 to 75 s each on 16 vCPUs (AMD EPYC).", "RPBE single point on a slab, with a search for lower electronic states, 2 runs (64 to 68 atoms): 36 s each on 16 vCPUs (AMD EPYC).", "rev-vdW-DF2 force constants of an adsorbate by finite differences in the DFT code (68 atoms): 800 s on 16 vCPUs (AMD EPYC)."]}